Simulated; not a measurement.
{"formula": "Ba4Y2Cu6O13", "space_group": "Fmmm", "property": "band gap", "method": {"name": "HSE06, without phonons or spin–orbit coupling", "program": "dft", "known_error": "In our tests on nine magnetic oxides of copper, HSE06's gap was always wider than the measured one, by 1.4 eV on average."}, "notes": ["Whether the gap is direct is left open, since the calculated cell is nearly 2 copies of a smaller one, whose bands it folds together.", "The remaining notes are on the crystal's structure and ground state.", "r²SCAN binds monovalent Cu in oxides too weakly against divalent Cu and the metal, by about 0.1 eV for each Cu atom in our test against measurement. So it makes Cu₂O unstable against CuO and Cu, though the real one is stable.", "r²SCAN can choose the wrong magnetic order, or give one to a crystal that really has none."], "caution": "Some of these results are doubtful; see the notes after them.", "values": {"band_gap_eV": 2.34, "gap_type": null, "least_direct_gap_eV": null, "sizes_of_the_largest_moments_within_atomic_spheres_μB": {"Cu": 0.67}}, "structure": {"cell": {"a": 7.659, "b": 7.782, "c": 23.625}, "sites": [["Ba", "16n", 0.2421, 0, 0.0958], ["Y", "8d", 0.25, 0, 0.25], ["Cu", "8h", 0, 0.2408, 0], ["Cu", "16m", 0, 0.2487, 0.3179], ["O", "4a", 0, 0, 0], ["O", "8i", 0, 0, 0.188], ["O", "8i", 0, 0, 0.3094], ["O", "16j", 0.25, 0.25, 0.1896], ["O", "16m", 0, 0.2281, 0.4243]], "relaxed_in": "r²SCAN", "starting_structure": "a calculated one from the Alexandria database"}, "ground_state": {"method": "r²SCAN", "program": "dft", "energy_above_hull_meV_per_atom": 7, "band_gap_eV": 0.41, "magnetic_order": "antiferromagnetic"}, "notes_on_the_results": {"notes": ["HSE06's run for the gap ends with other moments than the ground state's: the moment on one Cu goes from 0.10 to 0.52 μB."]}, "run_times": {"this_property": ["HSE06 single point with band energies (25 atoms, 25 k-points, bands at 6 k-points, spin-polarised): 2.1 min on 16 vCPUs (AMD EPYC)."]}}